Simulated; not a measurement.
{"formula": "C24H24FeN6O2S2", "space_group": "P-1", "property": "band gap and magnetic moments under pressure", "method": {"name": "r²SCAN+rVV10, from cells of slightly less and more volume with the shape and atoms relaxed, at 0 K", "program": "dft", "known_error": "In our tests of r²SCAN on nine mostly stiff crystals without moments, the gap's dE/d ln V was on average 1.0 eV from the measured one and its dE/dP 7 meV per GPa, though a soft crystal's error per GPa can be many times that, and those tests say nothing of a magnet's slopes."}, "notes": ["The remaining notes are on the crystal's structure and ground state.", "Without a U, the gap in r²SCAN+rVV10 of a compound with moments on an open d shell can be several times too narrow.", "r²SCAN+rVV10 can choose the wrong magnetic order, or give one to a crystal that really has none."], "caution": "Some of these results are doubtful; see the notes after them.", "structure": {"cell": {"a": 7.671, "b": 8.907, "c": 9.193, "alpha": 100.9, "beta": 94.89, "gamma": 110.02}, "sites": [["N", "2i", 0.0824, 0.3819, 0.7696], ["N", "2i", 0.1752, 0.2334, 0.1633], ["N", "2i", 0.198, 0.0433, 0.8576], ["H", "2i", 0.0366, 0.7691, 0.1529], ["H", "2i", 0.0664, 0.1728, 0.3496], ["H", "2i", 0.0539, 0.2206, 0.5706], ["H", "2i", 0.1236, 0.5608, 0.9628], ["H", "2i", 0.299, 0.7919, 0.8546], ["H", "2i", 0.2958, 0.3154, -0.0119], ["H", "2i", 0.3279, 0.8276, 0.2402], ["H", "2i", 0.3573, 0.7336, 0.5943], ["H", "2i", 0.3372, 0.0323, 0.2602], ["H", "2i", 0.4022, 0.9347, 0.0983], ["H", "2i", 0.436, 0.6755, 0.4022], ["H", "2i", 0.4686, 0.6039, 0.1377], ["Fe", "1a", 0, 0, 0], ["C", "2i", 0.113, 0.3492, 0.6282], ["C", "2i", 0.1504, 0.538, 0.8483], ["C", "2i", 0.1571, 0.2724, 0.3079], ["C", "2i", 0.2137, 0.4701, 0.5575], ["C", "2i", 0.2505, 0.6669, 0.7885], ["C", "2i", 0.2384, 0.0392, 0.7361], ["C", "2i", 0.2444, 0.4302, 0.4008], ["C", "2i", 0.2823, 0.6325, 0.642], ["C", "2i", 0.2856, 0.3522, 0.1052], ["C", "2i", 0.3059, 0.9155, 0.1797], ["C", "2i", 0.3599, 0.5511, 0.3374], ["C", "2i", 0.3801, 0.5113, 0.1886], ["O", "2i", 0.1173, 0.8536, 0.1026], ["S", "2i", 0.2915, 0.0269, 0.5688]], "relaxed_in": "r²SCAN+rVV10", "starting_structure": "a measured one from the Crystallography Open Database"}, "values": {"gap_slope_with_pressure_meV_per_GPa": null, "gap_slope_with_log_volume_eV": null, "least_direct_gap_slope_with_log_volume_eV": null, "log_moment_slope_with_log_volume": null, "hydrostatic_bulk_modulus_GPa": null}, "ground_state": {"method": "r²SCAN+rVV10", "program": "dft", "energy_above_hull_meV_per_atom": 222, "band_gap_eV": 0.77, "magnetic_order": "ferromagnetic", "kind_of_order_is_decided_in_this_method": false}, "notes_on_the_results": {"notes": ["Under pressure the structure rearranges, with atoms moving by up to 0.25 Å, so the numbers that follow may be far off, and don't count as results. With 2% less and more volume (steps of 0.02 in ln V), and the shape and atoms relaxed, in the same magnetic order, the pressure changes by +0.22 and −0.16 GPa, which is a bulk modulus of 9.4 GPa. Each 1% of volume changes a by 0.54%, b by 0.45% and c by 0.28%, and the angles too. The r²SCAN+rVV10 gap changes by −7 meV when squeezed and by +6 meV when stretched, so dE/d ln V is 0.33 eV and dE/dP is −35.5 meV per GPa. The gap stays direct, so the least direct gap has nearly the same slope. The integral of the spin density's size, which is 0.07 μB per atom, changes by +0.10% when squeezed and by −0.36% when stretched, so d ln m/d ln V is −0.12. The net moment doesn't change.", "Its elastic constants didn't settle whether the structure is mechanically stable, and these results are for it with its symmetry kept.", "The remaining notes are on the crystal's structure and ground state.", "Its volume ends 8% smaller and its cell's a ends 8% shorter than in the measured structure from which it began. The calculation leaves out thermal and zero-point expansion.", "The magnetic order is undecided, since the lowest states are too close to rank with confidence. The spins lie 7.7 Å or more apart and hardly couple, so they would be paramagnetic at all but the lowest temperatures."]}, "run_times": {"this_property": ["r²SCAN+rVV10 relaxation in a fixed cell, 11 runs (59 atoms, 80 k-points, spin-polarised): from 2.2 min (1 step) to 23 min (12 steps) on 16 vCPUs (Intel Xeon), summing to 2.4 h.", "r²SCAN+rVV10 single point with band energies, 3 runs (59 atoms, 80 k-points, bands at 57 k-points, spin-polarised): 2.1 to 3.0 min each on 16 vCPUs (Intel Xeon), summing to 7.3 min.", "Together these used 40 vCPU-hours."]}}